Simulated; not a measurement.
{"formula": "K2ZrBr2Cl4", "space_group": "C2/m", "property": "refractive index and optical absorption", "method": {"name": "r²SCAN+rVV10 by independent particles, moved to HSE06's gap, without excitons, local fields, phonons or spin–orbit coupling", "program": "dft", "known_error": "In our tests on 54 crystals with direct gaps over 1.2 eV, it missed the refractive index measured below the gap by 3% on average, while Abbe numbers were about a quarter too high, and absorption near the edge was often only half the measured."}, "notes": ["The onsets rest on HSE06's gap, which is too narrow in such halides, and leave out excitons, which lower a real edge and so take back part of that error. In our tests on five, that gap lay from 1.5 eV under the measured edge of absorption to 0.3 above it.", "Coordinates of k are in the reciprocal axes of the conventional cell.", "The remaining notes are on the crystal's structure and ground state.", "The gap of a halide in r²SCAN+rVV10 is typically 25 to 35% too narrow, by our tests."], "caution": "Some of these results are doubtful; see the notes after them.", "structure": {"cell": {"a": 12.543, "b": 7.05, "c": 7.221, "beta": 125.03}, "sites": [["K", "4i", 0.2465, 0, 0.7728], ["Zr", "2a", 0, 0, 0], ["Br", "4i", 0.2514, 0, 0.3231], ["Cl", "8j", 0.036, 0.2457, 0.798]], "relaxed_in": "r²SCAN+rVV10", "starting_structure": "a calculated one, made by putting other elements into a structure from the Materials Project or the Crystallography Open Database and relaxing it with the learned potential PET-OMat"}, "values": {"refractive_index_at_long_wavelengths": 1.82, "electronic_permittivity": 3.3, "refractive_index_at_589_nm": 1.87, "refractive_index_at_589_nm_by_polarisation": {"at 11° from c": 1.84, "along b": 1.84, "at 46° from a": 1.91}, "birefringence_at_long_wavelengths": 0.052, "birefringence_at_589_nm": 0.065, "abbe_number": 23, "onset_of_direct_absorption_at_1_per_μm_eV": 4.52, "onset_above_band_gap_eV": 0.02, "onset_of_direct_absorption_at_10_per_μm_eV": 4.61, "direct_absorption_at_589_nm_per_μm": 0, "efficiency_of_an_ideal_solar_cell_0.5_μm_thick_by_direct_absorption_percent": 0.0}, "ground_state": {"method": "r²SCAN+rVV10", "program": "dft", "energy_above_hull_meV_per_atom": 7, "magnetic_order": "none"}, "notes_on_the_results": {"notes": ["Every transition is moved up by 0.82 eV, which makes the least direct gap 4.52 eV, as in HSE06. That is also its band gap, to within 0.02 eV.", "The transition across r²SCAN+rVV10's least direct gap, at the zone-boundary point k = (0.5, 0.5, −0.5), is forbidden or nearly so: its Kane energy 2|p|²/m is under 0.01 eV. The first transition at that point whose mean Kane energy is 1 eV or more lies 0.12 eV higher. But absorption is strong just above that gap, so the transition across the least direct gap doesn't describe the edge.", "Up to 12 eV, the mean ε₂, smoothed by 0.1 eV, has peaks of 3.9 at 4.8 eV, 3.6 at 7.2 eV, 2.9 at 7.6 eV and 3.9 at 9.6 eV.", "Spin–orbit coupling, which is left out, narrows the least direct gap by 0.15 eV, and may move the onsets by as much."]}, "run_times": {"this_property": ["HSE06 single point with band energies (9 atoms, 3×3×3 k-mesh, bands at 8 k-points): 10 s on 16 vCPUs (AMD EPYC).", "r²SCAN+rVV10 single point with independent-particle optics (9 atoms, 72 k-points, 36-point k-mesh for the optics, 88 bands, k·p interpolation between the k-points): 35 s on 4 vCPUs (AMD EPYC).", "r²SCAN+rVV10 single point with independent-particle optics (9 atoms, 72 k-points, 1 k-point for the optics, 28 empty bands): 23 s on 4 vCPUs (AMD EPYC).", "Together these used 6.5 vCPU-minutes."]}}